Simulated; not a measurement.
{"formula": "LaSc2Mg", "space_group": "Immm", "property": "magnetic moments under pressure", "method": {"name": "r²SCAN, from cells of slightly less and more volume with the shape and atoms relaxed, at 0 K", "program": "dft", "known_error": "In our tests of r²SCAN on three strongly magnetic metals, the net moment's fall with pressure was within 12% of the measured one in two of them, but three times too small in YFe₂, and in 29 crystals whose d ln m/d ln V was 1 or more, another meta-GGA found no magnetic order in half, and typically differed by a factor of two in the rest."}, "caution": "The crystal's structure or ground state is in some doubt; see the notes after the results.", "structure": {"cell": {"a": 3.626, "b": 5.561, "c": 10.946}, "sites": [["La", "2a", 0, 0, 0], ["Sc", "4j", 0.5, 0, 0.2729], ["Mg", "2c", 0.5, 0.5, 0]], "relaxed_in": "r²SCAN", "starting_structure": "a calculated one from the Alexandria database"}, "values": {"log_moment_slope_with_log_volume": 3.19, "hydrostatic_bulk_modulus_GPa": 39.6}, "ground_state": {"method": "r²SCAN", "program": "dft", "energy_above_hull_meV_per_atom": 97, "magnetic_order": "antiferromagnetic"}, "notes_on_the_results": {"notes": ["With 2% less and more volume (steps of 0.02 in ln V), and the shape and atoms relaxed, in the same magnetic order, the pressure changes by +0.81 and −0.77 GPa, which is a bulk modulus of 39.6 GPa. Each 1% of volume changes a by 0.24%, b by 0.33% and c by 0.44%.", "The integral of the spin density's size, which is 0.36 μB per atom, changes by −6.67% when squeezed and by +6.09% when stretched, so d ln m/d ln V is 3.19.", "The remaining notes are on the crystal's structure and ground state.", "Only some starts reach its moments, and DFT often gives such a metal moments that the real one lacks, so this one's may not be real."]}, "run_times": {"this_property": ["r²SCAN relaxation in a fixed cell, 8 runs (8 atoms, 420 k-points, spin-polarised): from 15 s (1 step) to 46 s (2 steps) on 16 vCPUs, summing to 3.9 min."]}}